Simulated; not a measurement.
{"formula": "Y6Rh2Sn", "space_group": "Immm", "property": "relaxed structure and formation energy", "method": {"name": "r²SCAN", "program": "dft", "known_error": "On alloys and other crystals with few anions or none in our tests, it missed measured formation enthalpies by 0.05 eV per atom and volumes by 1.5% on average. Its competing phases and elements may have used any of our builds. Put on one zero, their energies agreed within 0.13 meV per atom in nine of ten, but about one magnetic run in fifty ended in another state."}, "notes": ["A learned potential took the relaxation's first steps, and DFT finished it. No distortion of lower symmetry was looked for, except any that an order of spins or orbitals brings, so the crystal may be unstable against one.", "The values with spin–orbit coupling rest on a further run, with no atom moved. All the others leave it out.", "The hull is built from a list of measured and predicted phases of these elements, in the same method. Most of those were relaxed by a learned potential and then loosely by DFT, which in a few left the potential's cell as it was.", "In our tests the cohesive energies of 22 transition metals missed by 0.4 eV per atom on average, and a compound carries its elements' errors in proportion.", "The states at the Fermi level are averaged over about 0.1 eV.", "A label such as Y1 counts that element's sites, in the structure's order.", "The formation energy is relative to hcp Y (ferromagnetic in r²SCAN, unlike the real metal; the moments lower that metal by about 40 meV per Y atom), fcc Rh and grey Sn.", "Our list of phases has no other structure of this formula, so none was compared.", "r²SCAN puts grey tin, the reference for Sn, about 0.1 eV per atom too far below white tin, the metal (against the real difference in Mehl et al., arXiv:2010.07168). So a metal's formation energy can be about 0.1 eV too high for each Sn atom, as our fit to measured intermetallics also finds, with a wide scatter. That changes its energy above the hull only where elemental Sn is a competing phase."], "values": {"formation_energy_eV_per_atom": -0.675, "energy_above_hull_meV_per_atom": 31, "cohesive_energy_eV_per_atom": 4.99, "band_gap_eV": 0.0, "states_at_fermi_level_per_eV_per_atom": 0.66, "unenhanced_sommerfeld_coefficient_mJ_per_K2_per_mol_of_atoms": 1.55, "density_g_per_cm3": 6.01, "volume_Å3_per_atom": 26.36, "magnetic_order": "none", "formation_energy_with_spin_orbit_eV_per_atom": -0.674, "band_gap_with_spin_orbit_eV": 0.0, "states_at_fermi_level_with_spin_orbit_per_eV_per_atom": 0.66, "dimensions_of_bonding": 3, "is_polar": false, "nearest_neighbours_Å": {"Rh–Rh": 2.66, "Y–Rh": 2.73, "Y–Sn": 3.13}, "neighbours": {"Y1": "2 Rh at 2.74 and 3.20 Å, 2 Sn at 3.13 and 3.36 Å and 8 Y at 3.46 to 3.68 Å", "Y2": "3 Rh (1 at 2.73 and 2 at 2.98 Å), 1 Sn at 3.43 Å and 10 Y at 3.46 to 3.81 Å", "Y3": "3 Rh (2 at 3.00 and 1 at 3.11 Å), 2 Sn at 3.24 and 3.71 Å and 9 Y at 3.52 to 3.81 Å", "Rh1": "8 Y (2 at 2.74, 4 at 2.98 and 2 at 3.11 Å), 1 Rh at 3.20 Å and 1 Sn at 3.27 Å", "Rh2": "1 Rh at 2.66 Å and 8 Y (2 at 2.73, 4 at 3.00 and 2 at 3.20 Å)", "Sn1": "12 Y (4 at 3.36, 4 at 3.43 and 4 at 3.71 Å) [icosahedron]", "Sn2": "8 Y (4 at 3.13 and 4 at 3.24 Å) and 2 Rh at 3.27 Å"}, "lowest_mixture_of_other_formulas": [{"formula": "Y7Rh3", "space_group": "Pnma", "share_of_atoms": 0.556, "formation_energy_eV_per_atom": -0.613, "structure_is_by_analogy": true}, {"formula": "Y5Sn3", "space_group": "P6_3/mcm", "share_of_atoms": 0.296, "formation_energy_eV_per_atom": -0.866, "structure_is_from": "the Materials Project"}, {"formula": "Y5Rh3", "space_group": "P4/ncc", "share_of_atoms": 0.148, "formation_energy_eV_per_atom": -0.737, "structure_is_by_analogy": true}], "energy_above_that_mixture_meV_per_atom": 31}, "structure": {"cell": {"a": 9.493, "b": 9.741, "c": 10.262}, "sites": [["Y", "8l", 0, 0.296, 0.2357], ["Y", "8m", 0.1898, 0, 0.1711], ["Y", "8n", 0.2862, 0.3194, 0], ["Rh", "4g", 0, 0.1643, 0], ["Rh", "4i", 0, 0, 0.3705], ["Sn", "2b", 0, 0.5, 0.5], ["Sn", "2d", 0.5, 0, 0.5]], "relaxed_in": "r²SCAN", "before_relaxation": {"source": "a calculated one from the Alexandria database", "space_group": "Immm", "cell": {"a": 9.469, "b": 9.696, "c": 10.373}, "sites": [["Y", "8l", 0, 0.297, 0.2372], ["Y", "8m", 0.1919, 0, 0.1708], ["Y", "8n", 0.2873, 0.3187, 0], ["Rh", "4g", 0, 0.1646, 0], ["Rh", "4i", 0, 0, 0.3686], ["Sn", "2b", 0, 0.5, 0.5], ["Sn", "2d", 0.5, 0, 0.5]]}}, "notes_on_the_results": {"notes": ["The relaxed crystal is itself among the listed phases, one from Alexandria.", "No lower state came from starting with parallel or opposed spins."]}, "run_times": {"relaxation_and_ground_state": ["The learned potential PET-MAD, first guess at the structure, which DFT may not use (18 atoms): 15 s on 4 vCPUs (AMD EPYC).", "r²SCAN single point, 2 runs (18 atoms): 17 s (96 k-points, light settings) and 70 s (3×3×3 k-mesh, spin-polarised) on 4 vCPUs (AMD EPYC).", "r²SCAN single point, 10 runs: from 11 s (18 atoms, 96 k-points, spin-polarised, light settings) to 75 s (36 atoms, 48 k-points, spin-polarised, light settings) on 16 vCPUs (AMD EPYC), summing to 5.2 min.", "r²SCAN relaxation (18 atoms, 96 k-points, 6 steps): 23 s on 16 vCPUs (AMD EPYC).", "r²SCAN single point with band energies (18 atoms, 96 k-points, bands at 107 k-points): 27 s on 16 vCPUs (AMD EPYC).", "r²SCAN single point with density of states (18 atoms, 45 k-points, 360-point k-mesh for the density of states): 16 s on 16 vCPUs (AMD EPYC).", "r²SCAN+SOC single point with density of states (18 atoms, 45 k-points, 360-point k-mesh for the density of states): 61 s on 16 vCPUs (AMD EPYC).", "Together these used 2.1 vCPU-hours."]}}